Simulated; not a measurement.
{"formula": "CePtIn", "space_group": "P-62m", "property": "electric field gradients and quadrupole couplings", "method": {"name": "r²SCAN", "program": "dft", "known_error": "These runs use the DFT code's usual PAW data, as the ground state did."}, "notes": ["The gradients are for atoms at rest. Vzz is the tensor's principal value of largest size. A coupling is the size of eQVzz/h, for the isotope's tabulated quadrupole moment Q (Stone, IAEA, INDC(NDS)-0833, 2021). A site's number counts its element's sites in the structure's order.", "Spin–orbit coupling is left out, which can move the gradients at and beside Ce, Pt and In. In our tests it moved some heavy elements' by next to nothing, and Bi's in Bi₂Se₃ by over half.", "The gradients are those of the magnetic state, whose order, uneven filling of the orbitals or slight distortion can give a site a gradient or an asymmetry that the structure's symmetry forbids. Where it makes a site's atoms differ, the largest is given. An NQR line leaves out the hyperfine field of that order, which would split it.", "The remaining notes are on the crystal's structure and ground state.", "r²SCAN leaves the 4f electron of trivalent Ce at the Fermi level, which can make an insulator a metal. A partly filled 4f shell has several states in r²SCAN, and a calculation can end in one that is up to 0.1 eV per atom above the lowest.", "r²SCAN can give a metal moments that are too large, or that the real one lacks, and can choose the wrong order."], "caution": "Some of these results are doubtful; see the notes after them.", "values": {"sites": {"Ce": {"Vzz_1e21_V_per_m2": null}, "Pt1": {"Vzz_1e21_V_per_m2": 11.1, "asymmetry": 0.0, "Vzz_axis": "along c"}, "Pt2": {"Vzz_1e21_V_per_m2": 45.1, "asymmetry": 0.0, "Vzz_axis": "along c"}, "In": {"Vzz_1e21_V_per_m2": 1.1, "asymmetry": 0.99, "isotope": "115In", "quadrupole_coupling_size_MHz": 20.4, "highest_NQR_line_MHz": 3.12}}}, "structure": {"cell": {"a": 7.715, "c": 4.045}, "sites": [["Ce", "3f", 0.4131, 0, 0], ["Pt", "1a", 0, 0, 0], ["Pt", "2d", "1/3", "2/3", 0.5], ["In", "3g", 0.7497, 0, 0.5]], "relaxed_in": "r²SCAN", "starting_structure": "a calculated one from the Materials Project"}, "ground_state": {"method": "r²SCAN", "program": "dft", "energy_above_hull_meV_per_atom": 0, "magnetic_order": "ferromagnetic", "kind_of_order_is_decided_in_this_method": false}, "notes_on_the_results": {"notes": ["In 10²¹ V/m², Vzz comes out as −4.39 (asymmetry 0.38) at Ce. That isn't given as a value, since the f shell may be partly filled, and this calculation can't be relied on for which of its orbitals are filled.", "By Löwdin's projections in the DFT code, Pt1's d orbitals hold 9.01 electrons, and dxy + dx²−y² − (dxz + dyz)/2 − dz² is +0.03, with z along the axis of Vzz; Pt2's d orbitals hold 8.97 electrons, and dxy + dx²−y² − (dxz + dyz)/2 − dz² is +0.01, with z along the axis of Vzz. These counts move charge from anions to cations, so they compare only between sites with like neighbours, and to about 0.03 electron. A positive imbalance makes Vzz more positive, but uneven p orbitals, which aren't counted, often outweigh it.", "The gradient at Pt1 and Pt2 is what is left of large parts that cancel.", "At In, a coarser mesh of k-points may change the gradient by up to a quarter, or by 0.04 × 10²¹ V/m² where it is small.", "We haven't compared a gradient at Pt1 and Pt2 with measurement, so the known error doesn't cover it.", "Where the asymmetry is near 1, Vzz's sign and axis say little.", "The remaining notes are on the crystal's structure and ground state.", "Learned potentials relaxed some other structures of this formula and put them higher, and DFT didn't calculate them, so one may still be lower.", "The magnetic order is undecided, since the lowest states are too close to rank with confidence."]}, "run_times": {"this_property": ["r²SCAN single point with electric field gradients (9 atoms, 2,420 k-points, spin-polarised): 6.5 min on 16 vCPUs (Intel Xeon).", "r²SCAN single point with electric field gradients on a coarser k-mesh as a check (9 atoms, 1,296 k-points, spin-polarised): 3.7 min on 4 vCPUs (Intel Xeon).", "r²SCAN single point (9 atoms, 588 k-points, spin-polarised): 5.0 min on 4 vCPUs (AMD EPYC).", "Together these used 2.3 vCPU-hours."]}}